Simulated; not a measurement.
{"material": "amorphous SiO₂/largely crystalline HfO₂ with an oxide layer of Pr, at 10.9×10¹⁴ cations/cm²", "family": "thinner and thicker dipole layers between amorphous silica and largely crystalline hafnia", "design": {"dopant": "Pr", "codopant": null, "share": 50, "cations": 12}, "added_cations_1e14_per_cm2": {"Pr": 10.88}, "method": "Learned potentials made this structure. NEP89 quenched the two films, and PET-MAD relaxed them, and then, with every mass set to 25 u, melted the middle of the stack at 5000 K, held it at 3200 K for 4.5 ps, cooled it to 1400 K in 9 ps and then to 100 K, and relaxed it. r²SCAN in our DFT code at 500 eV (PAW, Γ point, dipole correction) then relaxed it for up to 12 steps, towards 0.12 eV/Å. Atoms tagged 0 stayed where the potentials put them, and those tagged 2 moved as one body. The undoped stacks' and crystalline oxides' values were calculated beforehand in our DFT code, with the same PAW files. A threshold shift is the vacuum step of a blank, which is the same stack with a layer of HfO₂, less this stack's. The learned potential is poor for open 4f shells, so it melted La in place of Pr, and only the DFT relaxation tells the two apart. There Pr is trivalent, with its 4f electrons held in the core, so their levels are left out of the gap. The blank's layer has as many cations as this one. What HSE06 adds to the blank is taken from a blank with eight. No cell was tested for whether bonds still join the silica to the hafnia.", "check_against_measurements": "At this dose the method failed its check. With La, Al and Y, mean shifts from the blank were 0.37 V off, where predicting no shift gives 0.29, though the three came out in the measured order. From the stack with no layer, which wasn't the check's zero, they were 0.20 V off. The measured values were interpolated or scaled from other doses, and the other elements and quantities are unchecked at this one. No measured shift was compared for Pr.", "limits": "There is no silicon channel, gate metal or fixed charge, and the layer was put at the interface by hand. The potentials have no explicit long-range electrostatics. PET-MAD's energies favour large dipoles more than r²SCAN's do, so it probably exaggerates differences between layers. The slab's free faces can set its gap. The melt's height is fixed by an assumed volume for each oxide, which the added thickness mostly repeats.", "note": "This is one small glass. Its step scatters from glass to glass by 0.6 to 1.2 V, depending on the layer, so only the mean of many is a prediction. A state's shares are as our DFT code divides it among the atoms, and another division would give other shares.", "caution": "Some of these results are doubtful; see the notes after them.", "zero_of_the_shifts": "The blank only adds HfO₂ to HfO₂, which should shift nothing, yet its vacuum step lies 0.41 ± 0.05 V from that of the stack with no layer, for an unknown cause. So the zero of these shifts is unsure by about that much, and those from the blank were mostly more negative than the measured ones.", "threshold_shift_of_all_cells_V": {"mean": -0.858, "standard_error": 0.08, "cells": 127, "mean_from_the_stack_with_no_layer": -0.445}, "r2SCAN": {"vacuum_step_hafnia_less_silica_eV": -0.593, "slab_gap_eV": 4.057, "highest_filled_state_shares": {"O": 0.91, "Si": 0.01, "Hf": 0.0, "Pr": 0.08}, "lowest_empty_state_shares": {"O": 0.65, "Si": 0.12, "Hf": 0.01, "Pr": 0.22}, "threshold_shift_V": -0.437, "largest_force_left_eV_per_angstrom": 0.068, "dopants": {"Pr": {"effective_coordination_number": 5.6, "oxygen_bond_angstrom": 2.414, "share_of_its_oxygens_on_Si": 0.55, "share_of_its_oxygens_on_Hf": 0.4}}, "Si_O_Si_bridges": 38, "oxygens_on_one_Si": 20, "O_O_bonds": 0}, "structure_from_the_learned_potentials": {"cell_angstrom": [10.5, 10.5, 31.0], "elements": "O Si O Si O O Si Si O Si O Si O O O O Si O O O O Si Si O O O Si O O O O O Si O O O O Si O O O O Si O O Si Si Si O O O Si O O Si O O O O O O Si Si O O O O O Si Si Si Si O Hf O O Hf O O O Hf Hf O O O Hf O Hf O Hf O O Hf O O O O Hf O O O O O Hf Hf O O Hf Hf O O Hf Hf O Hf O O Hf O O O O O O O O Hf O Hf O Hf O O O O O O Hf O O O Hf Hf Hf Pr O O O O O Pr O O O O O O O O O Pr O Pr Pr Pr Pr O Pr Pr O Pr Pr O Pr", "tags": "001110000111110001010111100110010101011101101011111100110110000000000011112222222112121111212222121111112121222222222121111222211122121211112111111111111111111111111111111111", "positions_angstrom": [[10.264, 2.8, 5.424], [2.263, 7.018, 6.968], [5.739, 4.603, 14.709], [1.498, 5.414, 14.373], [4.188, 6.792, 10.545], [3.798, 2.827, 8.213], [10.419, 5.594, 7.464], [8.931, 3.667, 5.932], [3.517, 6.931, 5.965], [1.215, 2.714, 15.199], [4.643, 1.041, 10.132], [3.998, 2.572, 9.858], [9.02, 2.739, 9.954], [5.604, 9.209, 10.636], [2.628, 7.058, 8.548], [5.298, 7.05, 7.789], [6.586, 6.3, 8.381], [6.19, 7.19, 12.083], [7.691, 7.498, 8.446], [8.699, 6.663, 10.732], [1.378, 5.684, 6.785], [1.977, 8.435, 11.964], [4.916, 7.959, 11.37], [10.111, 0.675, 10.581], [1.67, 9.684, 10.927], [4.754, 1.205, 6.272], [3.985, 2.627, 6.609], [7.739, 7.716, 16.454], [7.374, 2.158, 15.762], [5.816, 10.239, 8.242], [1.142, 0.468, 6.054], [3.651, 8.584, 12.257], [9.658, 3.0, 8.494], [1.174, 8.756, 13.277], [2.437, 2.69, 6.06], [2.7, 2.386, 10.893], [10.167, 6.987, 8.24], [7.246, 6.092, 11.283], [5.032, 3.573, 10.514], [9.068, 10.024, 15.738], [7.506, 3.908, 5.146], [1.671, 7.111, 11.09], [5.891, 0.079, 9.804], [3.308, 9.922, 7.364], [10.053, 8.209, 17.399], [5.055, 7.336, 6.202], [0.386, 9.918, 9.93], [9.06, 7.477, 9.342], [6.493, 5.747, 9.885], [7.369, 0.617, 10.224], [9.683, 8.835, 9.914], [4.205, 9.718, 16.105], [1.452, 8.335, 6.46], [1.031, 9.946, 8.46], [2.705, 6.393, 10.007], [3.995, 0.191, 17.419], [5.306, 8.948, 5.978], [2.347, 4.864, 10.075], [7.365, 4.906, 12.326], [5.923, 6.235, 5.336], [10.247, 4.506, 8.646], [1.723, 9.815, 7.039], [6.281, 4.722, 5.907], [6.855, 5.044, 7.397], [4.933, 3.802, 5.979], [8.547, 2.899, 7.315], [9.44, 5.187, 6.242], [0.447, 2.175, 7.909], [0.943, 2.064, 6.339], [4.836, 10.209, 6.936], [8.618, 8.979, 16.907], [8.655, 1.402, 10.875], [2.448, 5.319, 20.058], [0.444, 8.996, 19.294], [0.635, 6.33, 25.79], [0.63, 8.772, 25.852], [9.384, 2.384, 25.429], [2.381, 6.379, 23.832], [4.13, 6.329, 25.789], [2.382, 1.131, 23.848], [2.381, 7.625, 25.421], [3.932, 3.882, 20.456], [1.56, 2.343, 13.625], [9.381, 9.104, 24.039], [10.123, 2.669, 15.536], [5.884, 2.384, 25.43], [2.072, 2.928, 21.035], [5.848, 0.853, 21.754], [7.988, 9.786, 18.149], [2.362, 6.571, 21.709], [5.878, 6.383, 23.831], [0.625, 5.258, 22.1], [0.634, 4.966, 24.314], [2.382, 3.849, 24.032], [7.633, 8.772, 25.854], [0.632, 3.528, 25.848], [7.595, 5.162, 22.177], [9.382, 7.627, 25.422], [6.028, 10.311, 20.078], [1.827, 4.231, 15.511], [4.088, 7.542, 21.304], [9.676, 2.845, 20.902], [4.091, 10.347, 22.242], [9.489, 6.671, 21.658], [4.132, 10.218, 24.33], [0.782, 10.422, 17.841], [9.385, 6.379, 23.835], [0.618, 4.066, 20.04], [7.633, 10.22, 24.332], [5.884, 3.854, 24.035], [7.633, 1.086, 25.807], [2.382, 2.381, 25.43], [0.632, 10.218, 24.331], [9.386, 3.85, 24.03], [7.635, 4.966, 24.311], [0.635, 1.084, 25.806], [4.13, 8.77, 25.85], [9.32, 1.085, 21.737], [4.133, 1.084, 25.805], [5.85, 4.746, 20.24], [4.088, 5.138, 22.177], [7.703, 5.03, 16.335], [0.672, 0.328, 22.208], [5.883, 9.108, 24.042], [7.636, 3.528, 25.844], [5.883, 1.135, 23.848], [5.881, 7.626, 25.421], [0.764, 7.798, 21.38], [2.337, 1.409, 18.152], [2.45, 0.156, 19.896], [4.132, 4.965, 24.313], [2.381, 9.104, 24.039], [9.263, 5.23, 20.213], [9.383, 1.13, 23.849], [0.711, 2.509, 18.691], [7.63, 6.331, 25.785], [2.049, 7.925, 18.876], [2.509, 1.079, 21.698], [9.282, 7.792, 19.801], [7.685, 10.273, 22.159], [4.131, 3.527, 25.846], [7.756, 3.819, 20.582], [7.672, 9.066, 20.256], [5.919, 6.481, 21.527], [3.178, 0.764, 12.8], [7.675, 7.668, 21.833], [1.593, 6.74, 15.312], [5.07, 1.751, 13.331], [4.771, 5.554, 17.243], [3.684, 2.999, 18.606], [4.844, 4.107, 12.702], [3.1, 10.036, 14.951], [7.361, 2.203, 21.616], [7.764, 3.249, 18.633], [2.003, 1.733, 16.195], [8.422, 1.717, 12.421], [0.475, 5.113, 18.256], [3.964, 8.204, 16.73], [9.462, 10.387, 20.16], [0.051, 5.044, 13.702], [8.372, 4.037, 14.415], [6.273, 7.595, 19.76], [8.923, 6.032, 17.96], [9.259, 1.574, 17.565], [1.028, 9.111, 15.562], [5.857, 3.55, 17.052], [5.666, 9.665, 15.395], [2.488, 5.971, 17.52], [7.042, 0.634, 14.242], [4.448, 2.212, 21.376], [1.056, 3.927, 11.651], [4.242, 8.909, 19.289], [2.578, 5.167, 13.159], [5.784, 6.799, 15.665]]}, "structure_after_r2SCAN": {"cell_angstrom": [10.5, 10.5, 31.0], "elements": "O Si O Si O O Si Si O Si O Si O O O O Si O O O O Si Si O O O Si O O O O O Si O O O O Si O O O O Si O O Si Si Si O O O Si O O Si O O O O O O Si Si O O O O O Si Si Si Si O Hf O O Hf O O O Hf Hf O O O Hf O Hf O Hf O O Hf O O O O Hf O O O O O Hf Hf O O Hf Hf O O Hf Hf O Hf O O Hf O O O O O O O O Hf O Hf O Hf O O O O O O Hf O O O Hf Hf Hf Pr O O O O O Pr O O O O O O O O O Pr O Pr Pr Pr Pr O Pr Pr O Pr Pr O Pr", "tags": "001110000111110001010111100110010101011101101011111100110110000000000011112222222112121111212222121111112121222222222121111222211122121211112111111111111111111111111111111111", "positions_angstrom": [[10.264, 2.8, 5.424], [2.263, 7.018, 6.968], [5.94, 4.334, 14.553], [1.673, 5.267, 14.094], [4.252, 6.73, 10.457], [3.798, 2.827, 8.213], [10.419, 5.594, 7.464], [8.931, 3.667, 5.932], [3.517, 6.931, 5.965], [1.458, 2.573, 14.911], [4.685, 0.949, 10.134], [4.139, 2.528, 9.813], [9.048, 2.722, 9.95], [5.702, 9.129, 10.641], [2.628, 7.058, 8.548], [5.298, 7.05, 7.789], [6.586, 6.3, 8.381], [6.203, 7.088, 12.086], [7.691, 7.498, 8.446], [8.703, 6.663, 10.728], [1.378, 5.684, 6.785], [1.997, 8.346, 11.839], [4.958, 7.868, 11.328], [10.17, 0.667, 10.58], [1.753, 9.624, 10.82], [4.754, 1.205, 6.272], [3.985, 2.627, 6.609], [8.07, 7.527, 16.02], [7.629, 1.949, 15.499], [5.816, 10.239, 8.242], [1.142, 0.468, 6.054], [3.662, 8.503, 12.15], [9.658, 3.0, 8.494], [1.081, 8.679, 13.057], [2.437, 2.69, 6.06], [2.887, 2.371, 10.874], [10.167, 6.987, 8.24], [7.275, 6.025, 11.262], [5.266, 3.464, 10.388], [9.323, 9.876, 15.353], [7.506, 3.908, 5.146], [1.707, 7.0, 11.01], [5.946, 0.009, 9.81], [3.308, 9.922, 7.364], [10.307, 8.086, 17.052], [5.055, 7.336, 6.202], [0.411, 9.89, 9.924], [9.061, 7.476, 9.344], [6.522, 5.718, 9.864], [7.428, 0.564, 10.218], [9.689, 8.833, 9.917], [4.447, 9.417, 15.709], [1.452, 8.335, 6.46], [1.031, 9.946, 8.46], [2.768, 6.306, 9.95], [4.3, -0.083, 17.009], [5.306, 8.948, 5.978], [2.439, 4.779, 9.893], [7.44, 4.804, 12.246], [5.923, 6.235, 5.336], [10.247, 4.506, 8.646], [1.723, 9.815, 7.039], [6.281, 4.722, 5.907], [6.855, 5.044, 7.397], [4.933, 3.802, 5.979], [8.547, 2.899, 7.315], [9.44, 5.187, 6.242], [0.447, 2.175, 7.909], [0.943, 2.064, 6.339], [4.836, 10.209, 6.936], [8.875, 8.812, 16.503], [8.705, 1.377, 10.847], [2.78, 5.104, 19.566], [0.811, 8.879, 18.928], [0.964, 6.102, 25.297], [0.959, 8.544, 25.358], [9.714, 2.156, 24.935], [2.71, 6.152, 23.338], [4.46, 6.101, 25.295], [2.711, 0.904, 23.354], [2.71, 7.398, 24.927], [4.257, 3.674, 19.986], [1.731, 2.233, 13.323], [9.71, 8.876, 23.545], [10.388, 2.5, 15.286], [6.213, 2.156, 24.936], [2.408, 2.711, 20.541], [6.164, 0.659, 21.275], [8.191, 9.607, 17.716], [2.689, 6.36, 21.224], [6.208, 6.156, 23.337], [0.957, 5.05, 21.603], [0.963, 4.739, 23.82], [2.711, 3.622, 23.538], [7.962, 8.544, 25.36], [0.962, 3.301, 25.354], [7.921, 4.959, 21.716], [9.711, 7.4, 24.928], [6.307, 10.11, 19.617], [2.061, 4.094, 15.214], [4.42, 7.327, 20.832], [10.012, 2.672, 20.466], [4.416, 10.135, 21.755], [9.808, 6.486, 21.203], [4.461, 9.991, 23.836], [1.108, 10.249, 17.396], [9.714, 6.152, 23.341], [0.937, 3.879, 19.56], [7.962, 9.992, 23.838], [6.213, 3.627, 23.541], [7.963, 0.859, 25.313], [2.712, 2.154, 24.936], [0.961, 9.991, 23.837], [9.715, 3.622, 23.536], [7.965, 4.738, 23.817], [0.965, 0.857, 25.313], [4.459, 8.542, 25.356], [9.64, 0.9, 21.249], [4.463, 0.856, 25.312], [6.189, 4.521, 19.772], [4.407, 4.924, 21.693], [7.947, 4.884, 16.059], [0.989, 0.1, 21.705], [6.212, 8.88, 23.548], [7.965, 3.301, 25.351], [6.212, 0.908, 23.354], [6.211, 7.398, 24.927], [1.102, 7.608, 20.99], [2.66, 1.204, 17.722], [2.721, -0.108, 19.453], [4.461, 4.738, 23.819], [2.71, 8.877, 23.545], [9.558, 5.062, 19.749], [9.712, 0.903, 23.355], [1.047, 2.305, 18.244], [7.96, 6.104, 25.291], [2.342, 7.732, 18.472], [2.836, 0.871, 21.227], [9.634, 7.664, 19.421], [8.019, 10.057, 21.661], [4.461, 3.299, 25.352], [8.096, 3.614, 20.147], [7.967, 8.882, 19.798], [6.246, 6.267, 21.034], [3.316, 0.611, 12.596], [7.97, 7.457, 21.372], [1.779, 6.603, 14.997], [5.25, 1.546, 13.168], [5.051, 5.381, 17.048], [4.072, 2.723, 18.165], [4.925, 3.84, 12.623], [3.306, 9.781, 14.62], [7.7, 1.988, 21.164], [8.081, 2.971, 18.244], [2.369, 1.58, 15.78], [8.502, 1.727, 12.384], [0.778, 4.922, 17.813], [4.213, 7.922, 16.373], [9.75, 10.289, 19.614], [0.222, 4.866, 13.45], [8.555, 3.788, 14.174], [6.609, 7.393, 19.272], [9.281, 5.934, 17.566], [9.517, 1.342, 17.213], [1.236, 8.93, 15.297], [6.152, 3.357, 16.817], [5.881, 9.288, 14.961], [2.804, 5.834, 17.117], [7.23, 0.402, 14.016], [4.767, 2.013, 20.927], [1.162, 3.792, 11.464], [4.558, 8.684, 18.835], [2.755, 5.03, 12.883], [6.101, 6.54, 15.412]]}, "notes_on_the_results": {"known_limit": "Where our DFT code holds a lanthanide's 4f shell in the core, it uses pslibrary's PAW files with an added f projector. That projector was set by agreement with VASP, so a repeat in VASP isn't wholly independent. "}, "run_times": ["melt and quench of 2 cells with the learned potential PET-MAD, 64 runs (174 atoms): 2,315 to 6,805 s each on 4 vCPUs (AMD EPYC, Intel Xeon).", "r²SCAN relaxation in our DFT code, 128 runs (174 atoms): 188 to 1,014 s each on 16 vCPUs (AMD EPYC, Intel Xeon).", "HSE06 single point in our DFT code, 4 runs (174 atoms): 614 to 946 s each on 16 vCPUs (AMD EPYC, Intel Xeon)."]}